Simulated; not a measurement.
{"formula": "Hf2TiAl", "space_group": "Pmma", "property": "optical response and colour of a metal", "method": {"name": "r²SCAN", "program": "dft", "known_error": "In our tests on 21 metals, its reflectance near 633 nm missed the measured one by 4 percentage points in the median, but by 19 to 28 in copper, TiN and AuAl₂, and in an earlier test by 38 in VN."}, "notes": ["The spectrum is that of independent particles, without local fields or spin–orbit coupling. The free electrons' damping isn't calculated, but taken as 0.1 eV. The transitions between bands are smeared by 0.1 eV, and their lifetimes, which would smooth peaks and dips, are left out.", "A reflectance is a flat surface's at normal incidence, and the colour is that of its mirror reflection in daylight. They and ε are means over polarisations. The film is free-standing and has that mean ε, and the sunlight is AM1.5G. The sphere is far smaller than the wavelength, and a value for a range is a mean over photon energy.", "The lowest plasmon is taken as the first energy at which ε₁ rises through zero with an ε₂ under 2, or under 5 if that zero is sharp. The strongest peak of energy loss can lie far higher. Over 8 eV ε₁ often grazes zero, so the plasmon can be many eV wide, and another zero could have counted. Its energy hasn't been tested against measurement."], "structure": {"cell": {"a": 4.476, "b": 3.11, "c": 11.126}, "sites": [["Hf", "2e", 0.25, 0, 0.166], ["Hf", "2f", 0.25, 0.5, 0.6724], ["Ti", "2e", 0.25, 0, 0.4274], ["Al", "2f", 0.25, 0.5, 0.9357]], "relaxed_in": "r²SCAN", "starting_structure": "a calculated one from the Alexandria database"}, "values": {"unscreened_plasma_energy_of_free_electrons_eV": 3.02, "least_unscreened_plasma_energy_over_polarisations_eV": 2.04, "polarisation_of_plasmon_and_onset": "along b", "lowest_plasmon_eV": 16.91, "interband_onset_eV": null, "reflectance_percent": {"450 nm": 51, "550 nm": 56, "633 nm": 58, "650 nm": 59}, "permittivity_at_633_nm": {"ε1": -2.7, "ε2": 23}, "interband_ε2": {"0.5 eV": 53, "0.75 eV": 44, "1 eV": 42, "1.25 eV": 33, "1.5 eV": 37, "2 eV": 23, "3 eV": 15, "5 eV": 10}, "plasmonic_quality_−ε1/ε2_at_633_nm": 0.12, "colour_CIELAB": {"L*": 80, "a*": 0, "b*": 4, "C*": 5}, "sunlight_absorbed_by_an_opaque_piece_percent": 41, "daylight_through_a_10_nm_film_percent": 22, "width_of_hyperbolic_range_eV": 0.0, "absorption_of_a_small_sphere_in_water_um2_per_um3": {"400 to 700 nm": 15, "700 to 1350 nm": 3.9}, "mean_interband_ε2_from_800_to_2500_nm": 41}, "ground_state": {"method": "r²SCAN", "program": "dft", "energy_above_hull_meV_per_atom": 76, "magnetic_order": "none"}, "notes_on_the_results": {"notes": ["The free electrons' plasma energy is 3.02 eV (2.2 along a, 4.3 along b and 2.0 along c). The plasmon is given for light polarised along b, where the crystal conducts best. That polarisation's ε₁ first rises through zero at 0.82 eV, but with an ε₂ of 37 that is too damped to count as a plasmon. The lowest zero that is sharp, or has little loss, is the plasmon at 16.91 eV.", "For light polarised along b, the ε₂ of the transitions between bands is already over 1 at 0.3 eV, the lowest energy that is looked at, so no onset is given. A clear window, in which it stays under 1 just above the plasmon, is looked for only where the plasmon lies under 5 eV.", "At 633 nm, depending on the polarisation, it reflects 60% along a, 54% along b and 60% along c, a contrast of 6 points.", "The absorption of a small sphere of it in water has no strong, clear peak between 0.5 and 5 eV, but rises to 52 μm² per μm³ by 5 eV. The sphere's plasmon needs ε₁ near −3.5 and a small ε₂.", "From 2.94 eV to 3.78 eV, ε₁ is negative for one polarisation and positive for another, and that is the widest of several such stretches. But to count as hyperbolic it has to be larger in size than ε₂ in both, and no such range is 0.05 eV wide. Within that stretch it comes nearest at 3.16 eV, where ε is −1.8 + 16i along a, −1.1 + 14i along b and 1.0 + 13i along c."]}, "run_times": {"this_property": ["r²SCAN single point with independent-particle optics (8 atoms, 378 k-points, 189-point k-mesh for the optics, 145 bands, k·p interpolation between the k-points): 97 s on 4 vCPUs (Intel Xeon)."]}}